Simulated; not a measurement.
{"formula": "PbSiSe3", "space_group": "C2/m", "property": "effective masses", "method": {"name": "r²SCAN+rVV10 without spin–orbit coupling or phonons, as the bare bands' conductivity masses, averaged over each edge's carriers at 300 K", "program": "The DFT code and BoltzTraP2 26.3.1", "known_error": "Without spin–orbit coupling, masses in compounds of Tl, Pb, Bi, Po or At can be far off, and in our tests on two lead chalcogenides were about four times the measured ones or more."}, "notes": ["The layers lie in the ab plane.", "A carrier's mass is the harmonic mean over directions.", "The distance to the next band is the least at one k-point, among the states within 0.1 eV of the edge.", "Spin–orbit coupling on its heavy atoms can change the masses markedly.", "Coordinates of k are in the reciprocal axes of the conventional cell.", "The remaining notes are on the crystal's structure and ground state.", "Without spin–orbit coupling, the gap in r²SCAN+rVV10 of a compound of Pb, Bi or Po can be far wider than the real one, as it is in PbTe and Bi₂Te₃.", "With spin–orbit coupling a gap in r²SCAN+rVV10 is usually too narrow, so it needn't be nearer the real one than the gap without."], "structure": {"cell": {"a": 11.252, "b": 9.204, "c": 5.339, "beta": 93.25}, "sites": [["Pb", "4i", 0.189, 0, 0.8747], ["Si", "4g", 0, 0.3308, 0], ["Se", "4i", 0.3965, 0, 0.2334], ["Se", "8j", 0.1256, 0.2076, 0.2546]], "relaxed_in": "r²SCAN+rVV10", "starting_structure": "a calculated one from the Alexandria database"}, "values": {"electron_mass_mₑ": 0.41, "electron_masses_by_direction_mₑ": {"along b": 0.32, "at 17° from a": 0.38, "at 17° from the normal to the ab plane": 0.64}, "electron_mass_within_layers_mₑ": 0.35, "electron_density_of_states_mass_mₑ": 0.41, "effective_density_of_conduction_states_at_300_K_per_cm3": 6.6e+18, "conduction_bottom_at": "zone-boundary point k = (1, 0, 0)", "distance_to_the_next_conduction_band_eV": 0.81, "hole_mass_mₑ": 1.1, "hole_masses_by_direction_mₑ": {"along b": 0.6, "normal to the bc plane": 1.3, "along c": 3.3}, "hole_mass_within_layers_mₑ": 0.81, "hole_density_of_states_mass_mₑ": 3.0, "effective_density_of_valence_states_at_300_K_per_cm3": 1.3e+20, "valence_top_at": "near k = (0.11, 0.41, 0.39)", "distance_to_the_next_valence_band_eV": 0.01}, "ground_state": {"method": "r²SCAN+rVV10", "program": "dft", "energy_above_hull_meV_per_atom": 28, "magnetic_order": "none"}, "run_times": {"this_property": ["r²SCAN+rVV10 single point with band energies, 6 runs (10 atoms, 30 k-points): from 8 s (bands at 60 k-points) to 40 s (bands at 320 k-points) on 16 vCPUs, summing to 1.8 min.", "r²SCAN+rVV10 single point with band energies (10 atoms, 30 k-points, bands at 1 k-point): 8 s on 4 vCPUs (Intel Xeon).", "BoltzTraP2, band interpolation and Boltzmann transport (10 atoms, 5 bands, 749 irreducible k-points): 26 s on 4 vCPUs (Intel Xeon).", "Together these used 31 vCPU-minutes."]}}